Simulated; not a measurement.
{"formula": "RbCuO2", "space_group": "Cmcm", "property": "electronic permittivity and Born charges", "method": {"name": "HSE06 perturbation theory, with the ions held, on the structure from r²SCAN", "program": "dft", "known_error": "In our tests of HSE06 on 19 crystals without moments, the electronic permittivity was typically 2% from the measured one, and at worst 35% too low."}, "notes": ["The indices and the reflectance, at normal incidence, hold well below the gap and above the vibrations, and the polarisability is by Clausius and Mossotti's relation. A single permittivity is a mean over directions, and the single index and the reflectance follow from the mean electronic permittivity. The principal indices are listed lowest first, and the birefringence is their spread.", "Tensors have x along a and y in the plane of a and b, and a Born tensor is that of the atom at its site's listed position, with a row for each direction of the field.", "The structure's stability wasn't tested in HSE06.", "The remaining notes are on the crystal's structure and ground state.", "In our tests on oxides and fluorides of Cu or Ag that is beyond divalent, the gap in r²SCAN was typically 45 to 65% narrower than HSE06's, which may itself be too wide."], "caution": "Some of these results are doubtful; see the notes after them.", "structure": {"cell": {"a": 4.84, "b": 11.878, "c": 5.407}, "sites": [["Rb", "4c", 0, 0.1915, 0.25], ["Cu", "4c", 0, 0.498, 0.25], ["O", "8f", 0, 0.3976, -0.0038]], "relaxed_in": "r²SCAN", "starting_structure": "a measured one from the Crystallography Open Database"}, "values": {"electronic_permittivity": 3.41, "refractive_index": 1.85, "principal_refractive_indices": [1.468, 1.675, 2.298], "birefringence": 0.83, "reflectance_below_the_gap": 0.089, "electronic_polarisability_Å3_per_formula_unit": 8.27, "electronic_permittivity_tensor": [[2.16, 0, 0], [0, 2.81, 0], [0, 0, 5.28]], "born_charges_e": [{"site": "Rb", "mean": 1.25, "tensor": [[1.26, 0, 0], [0, 1.44, 0], [0, 0, 1.03]]}, {"site": "Cu", "mean": 1.95, "tensor": [[0.33, 0, 0], [0, 0.89, 0], [0, 0, 4.64]]}, {"site": "O", "mean": -1.6, "tensor": [[-0.79, 0, 0], [0, -1.17, 0.01], [0, 0.03, -2.84]]}]}, "ground_state": {"method": "r²SCAN", "program": "dft", "energy_above_hull_meV_per_atom": 0, "magnetic_order": "none"}, "notes_on_the_results": {"notes": ["Where the gap without exact exchange is narrow or closed, as it is here, HSE06's electronic permittivity can be far off."]}, "run_times": {"this_property": ["HSE06 single point (8 atoms, 36 k-points): 10 s on 16 vCPUs (AMD EPYC).", "HSE06 DFPT permittivity and Born charges with their ground state (8 atoms, 36 k-points, further k-points of its own for the field's response): 30 s on 16 vCPUs (AMD EPYC).", "Together these used 11 vCPU-minutes."]}}